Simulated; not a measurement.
{"what": "The passage of one N atom through monolayer 1H-WS₂ with one S vacancy in the upper face.", "series": ["Non-metal atoms through monolayer 1H-WS₂ with one S vacancy in the upper face (the atom changes)", "N atoms through openings in monolayer 1H-WS₂ (the opening changes)", "N atoms through sheets with one chalcogen vacancy in the upper face (the sheet changes)"], "method": "Plane-wave PAW DFT in VASP 6.6.1, with Gaussian smearing of 0.01 eV, and a correction of the energy for the cell's dipole. Structures, and every value that names no other method, are from r²SCAN+rVV10 on Γ alone, at its own lattice constant. Structures, paths and vibrations are on quicker settings (450 eV, coarser grids and softer datasets), and the values under energies are single points at 500 eV. At each minimum and top the next lower total moment was tried too. So was the next higher, if the free guest and the empty sheet have that much, if moments were opposed, or if the gap for turning a spin was under 1.2 eV. Where a low-lying state had two or more unpaired electrons on separate atoms, one start with those opposed was tried as well. The values of HSE06+D3(BJ), rev-vdW-DF2, RPBE+D3(0) are single points at those structures, from r²SCAN+rVV10's lowest spin state and any of another total within 0.4 eV, and not their own minima or saddles. D3 is added by the library dftd3, with no three-body term. Each value under energies includes the change that r²SCAN+rVV10 gave on a shifted 2×2 k-mesh. The periodic cell is neutral, with one guest, and the sheet free-standing, with no substrate or field. Spin is collinear, with no spin–orbit coupling. Energies are static, with no zero-point or thermal terms, except where they say so.", "search": "The learned potential PET-MAD-S 1.6 proposed the structures: it dropped the atom on up to ten spots of each face (or of one, where they're alike) and put it at 16 random places in the sheet, all within 2.4 Å of the defect's middle, and relaxed 13 ways through, of which 3 had their minima relaxed in DFT. The minima and tops given here were then relaxed in r²SCAN+rVV10, with every atom free and the cell fixed, by our own optimiser. A hop's images were roughly relaxed across it, each with a spring to its proposed place, and its saddle was then converged with no spring. A saddle's order was tested only in the guest's own vibrations. The atom was also dropped into the widest channel in r²SCAN+rVV10 itself, and straight over the potential's best landing if that lay within the sheet and no other drop had reached it. The path is the lowest over all those hops, which may be joined through copies by symmetry. Hops that looked far lower than the highest weren't climbed. No path was tried on which the atom stays behind in place of one of the sheet's, or carries one away, so a lower route may exist.", "lab_check": "This kind missed its only measured barrier: r²SCAN+rVV10 gives 4.2 eV for H through flat graphene, four times the 1.0 eV that one lab infers for it (Sun et al., arXiv:1912.09220), perhaps of another process. H's binding to graphene is within 3% of a value inferred from its lifetime on graphite, and Si's bond in graphene's vacancy within 4% of its imaged length. Six of seven observed sites or moments are right. The exception is H on h-BN, which is seen on B in a thin film, and here rests unbonded. Nothing is checked for the chalcogenides, or for a barrier at a defect.", "known_errors": "The search can miss a lower path or minimum. Two random cases that were searched again, harder and from another seed, gave the same within 1 meV, which is too few to say how often. The cell's size is still untested for atoms. The other functionals are at the main one's lattice constant, so part of their spread is strain. In graphene and h-BN, RPBE gains about 0.8 eV for each Å by which the sheet's bonds lengthen in all, which can be most of a low barrier, and rev-vdW-DF2 a third of that. ", "definitions": "A minimum counts if the guest has pulled none of the sheet's atoms from its place and lies within 3.2 Å of the defect's axis, or else only where no other was found. A landing is the lowest such one that an atom dropped from that side relaxed into, which can lie within the sheet, or any lower one on the paths at over 2.1 Å from the middle on that side, if the way from there has the same top. A barrier is the path's top over that landing, so it leaves out the energy to get away again afterwards. The binding energy is the free atom's and the empty sheet's, less that of the deepest minimum that counts, which needn't lie on the path. A height is over the sheet's middle plane, as that lies about the atom.", "empty_sheet": {"cell": "W27S53", "lattice_constant_A": 3.175, "faces_are_alike": false, "widest_straight_channel_radius_to_the_nuclei_A": 1.76, "cell_moment_muB": 0, "gap_between_the_cells_levels_at_Γ_eV": {"r²SCAN+rVV10": 1.48, "HSE06+D3(BJ)": 1.93}, "about": "It was relaxed from the lowest form that an earlier search, in our DFT code, had found from starts near the plain cut. One whose atoms have hopped to other sites could be lower.", "largest_move_as_the_opening_relaxed_A": 0.13}, "free_atom_moment_muB": {"r²SCAN+rVV10": 3.0, "HSE06+D3(BJ)": 3.0, "rev-vdW-DF2": 3.0, "RPBE+D3(0)": 3.0}, "outcome": "There is no barrier to give, as no path gave a reliable top. The roughly relaxed images of a path with no reliable top rise to about 6.2 eV over the upper landing, in r²SCAN+rVV10 on the quicker settings, though they may have skipped a higher point, or lie over a lower way.", "energies": {"binding_energy_eV": {"r²SCAN+rVV10": 6.17, "HSE06+D3(BJ)": 6.15, "rev-vdW-DF2": 6.49, "RPBE+D3(0)": 6.1}, "deepest_minimum_over_half_a_molecule_of_N₂_eV": {"r²SCAN+rVV10": -1.39, "HSE06+D3(BJ)": -1.28, "rev-vdW-DF2": -1.37, "RPBE+D3(0)": -1.07}, "deepest_minimum_over_an_adatom_on_the_perfect_sheet_eV": {"r²SCAN+rVV10": -5.26, "HSE06+D3(BJ)": -5.32, "rev-vdW-DF2": -5.25, "RPBE+D3(0)": -4.87}}, "agreement": {"binding_energy": "The 4 functionals span 0.39 eV (6% of r²SCAN+rVV10's value), and agree on the sign."}, "landing_from_above": {"height_A": 0.96, "nearest_neighbours_A": {"W": [2.01, 2.01, 2.01]}, "moment_in_the_guest's_paw_sphere_muB": 0.23, "guest_bader_charge_e": -1.19, "largest_move_of_a_sheet_atom_A": 0.07, "cell_moment_muB": {"r²SCAN+rVV10": 1.0, "HSE06+D3(BJ)": 1.0, "rev-vdW-DF2": 1.0, "RPBE+D3(0)": 1.0}, "gap_between_the_cells_levels_at_Γ_eV": {"r²SCAN+rVV10": 0.31, "HSE06+D3(BJ)": 0.7}}, "landing_from_below": {"height_A": -3.12, "nearest_neighbours_A": {"S": [1.54]}, "moment_in_the_guest's_paw_sphere_muB": 0.55, "guest_bader_charge_e": -0.94, "largest_move_of_a_sheet_atom_A": 0.08, "cell_moment_muB": {"r²SCAN+rVV10": 1.0, "HSE06+D3(BJ)": 1.0, "rev-vdW-DF2": 1.0, "RPBE+D3(0)": 1.0}, "gap_between_the_cells_levels_at_Γ_eV": {"r²SCAN+rVV10": 0.84, "HSE06+D3(BJ)": 1.51}}, "structures": {"about": "Cartesian positions in Å, from r²SCAN+rVV10, of the guest and then of 24 of the sheet's atoms about its way.", "cell": [[14.286, 8.248, 0.0], [-14.286, 8.248, 0.0], [0.0, 0.0, 17.0]], "empty": ["W 3.14 -1.81 -0.03", "W 1.52 0.88 -0.08", "S 3.08 0.00 1.52", "S 3.16 0.02 -1.60", "W 4.74 0.92 0.00", "W -1.52 0.88 -0.08", "S 0.00 0.00 -1.69", "W -3.16 3.65 0.00", "S -1.54 2.66 1.52", "S -1.60 2.73 -1.60", "W 0.00 3.63 -0.03", "S 1.54 2.66 1.52", "S 1.60 2.73 -1.60", "W -1.58 -4.56 0.00", "W -3.14 -1.81 -0.03", "S -1.54 -2.66 1.52", "S -1.56 -2.75 -1.60", "W 1.58 -4.56 0.00", "W 0.00 -1.75 -0.08", "S 1.54 -2.66 1.52", "S 1.56 -2.75 -1.60", "W -4.74 0.92 0.00", "S -3.08 0.00 1.52", "S -3.16 0.02 -1.60"], "landing_from_above": ["N 0.00 0.00 0.93", "W 3.17 -1.83 -0.02", "W 1.51 0.87 -0.06", "S 3.12 0.00 1.53", "S 3.18 0.00 -1.58", "W 4.75 0.91 0.00", "W -1.51 0.87 -0.06", "S 0.00 0.00 -1.76", "W -3.17 3.66 0.00", "S -1.56 2.70 1.53", "S -1.59 2.75 -1.58", "W 0.00 3.66 -0.01", "S 1.56 2.70 1.53", "S 1.59 2.75 -1.57", "W -1.59 -4.57 0.00", "W -3.17 -1.83 -0.02", "S -1.56 -2.70 1.53", "S -1.59 -2.75 -1.58", "W 1.59 -4.57 0.00", "W 0.00 -1.75 -0.06", "S 1.56 -2.70 1.53", "S 1.59 -2.75 -1.58", "W -4.75 0.91 0.00", "S -3.12 0.00 1.53", "S -3.18 0.00 -1.58"], "landing_from_below": ["N 0.00 -0.09 -3.15", "W 3.15 -1.81 -0.03", "W 1.56 0.88 -0.07", "S 3.10 -0.01 1.54", "S 3.17 0.02 -1.60", "W 4.75 0.91 0.00", "W -1.56 0.88 -0.07", "S 0.00 0.03 -1.62", "W -3.17 3.65 0.01", "S -1.54 2.68 1.53", "S -1.61 2.73 -1.59", "W 0.00 3.63 -0.03", "S 1.55 2.68 1.53", "S 1.61 2.73 -1.59", "W -1.58 -4.56 0.00", "W -3.15 -1.81 -0.03", "S -1.54 -2.67 1.53", "S -1.57 -2.75 -1.60", "W 1.58 -4.56 0.00", "W 0.00 -1.78 -0.09", "S 1.54 -2.67 1.53", "S 1.57 -2.75 -1.60", "W -4.75 0.91 0.00", "S -3.10 -0.01 1.54", "S -3.17 0.02 -1.60"]}, "run_times": ["r²SCAN+rVV10 relaxations of the perfect sheet's unit in VASP, at eight lattice constants (3 atoms): 508 s on 32 vCPUs (AMD EPYC).", "r²SCAN+rVV10 relaxation in VASP, with any trials of other spin states, 12 runs (80 to 81 atoms): 297 to 6,315 s each on 32 vCPUs (AMD EPYC, Intel Xeon).", "a search for resting places and paths, by the learned potential PET-MAD-S 1.6 (81 atoms): 1,388 s on 8 vCPUs (AMD EPYC).", "r²SCAN+rVV10 relaxation of one image across its path, in VASP, 109 runs (81 atoms): 1,128 to 10,985 s each on 16 vCPUs (AMD EPYC, Intel Xeon).", "r²SCAN+rVV10 search for a saddle in VASP, which didn't settle, 6 runs (81 atoms): 17,183 to 25,435 s each on 32 vCPUs (AMD EPYC, Intel Xeon).", "r²SCAN+rVV10 search for a saddle in VASP, with the guest's vibrations and any trials of other spin states there, 3 runs (81 atoms): 5,343 to 6,756 s each on 32 vCPUs (AMD EPYC, Intel Xeon).", "single points in VASP, with any trials of other spin states, by r²SCAN+rVV10, rev-vdW-DF2, RPBE+D3(0), 4 runs (80 to 81 atoms): 2,289 to 19,031 s each on 16 vCPUs (AMD EPYC, Intel Xeon).", "single points in VASP, with any trials of other spin states, by r²SCAN+rVV10, HSE06+D3(BJ), 4 runs (80 to 81 atoms): 2,567 to 8,487 s each on 32 vCPUs (AMD EPYC, Intel Xeon).", "single points in VASP, with any trials of other spin states, by r²SCAN+rVV10 (80 atoms): 7,081 s on 16 vCPUs (AMD EPYC).", "the guest's vibrations by finite differences, in r²SCAN+rVV10, in VASP (81 atoms): 3,505 s on 16 vCPUs (AMD EPYC).", "single points in VASP, with any trials of other spin states, by r²SCAN+rVV10, rev-vdW-DF2, RPBE+D3(0), 2 runs (1 to 2 atoms): 347 to 728 s each on 8 vCPUs (AMD EPYC).", "single points in VASP, with any trials of other spin states, by r²SCAN+rVV10, HSE06+D3(BJ), 2 runs (1 to 2 atoms): 272 to 434 s each on 8 vCPUs (AMD EPYC).", "single points in VASP, with any trials of other spin states, by r²SCAN+rVV10 (1 atoms): 145 s on 8 vCPUs (AMD EPYC).", "r²SCAN+rVV10 relaxation in VASP, with any trials of other spin states (2 atoms): 235 s on 8 vCPUs (AMD EPYC)."]}